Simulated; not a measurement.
{"formula": "Rb3AsSe4", "space_group": "Pnma", "property": "lattice thermal conductivity", "of": {"temperature_K": 600}, "method": {"name": "the phonons' Boltzmann equation with three-phonon, four-phonon and isotope scattering, and wave-like tunnelling between branches, on forces from r²SCAN+rVV10", "program": "The DFT code, phono3py 4.13 and FourPhonon 1.3, with our own scripts for the force constants", "known_error": "In our tests near 300 K, some in PBEsol, crystals that were too anharmonic for this method or had imaginary modes came out at 0.3 to 4 times the measured value."}, "notes": ["The crystal is taken as perfectly ordered, and any mixing of its elements on one kind of site, as in a solid solution, would usually lower the conductivity, and greatly if their masses differ widely.", "An element's sites are numbered in the order in which the structure lists them.", "Wavevectors q are in the reciprocal axes of the conventional cell.", "The remaining notes are on the crystal's structure and ground state.", "The gap in r²SCAN+rVV10 is typically 20 to 30% too narrow, by our tests."], "caution": "Some of these results are doubtful; see the notes after them.", "values": {"conductivity_W_per_m_K": null}, "structure": {"cell": {"a": 9.631, "b": 11.319, "c": 9.927}, "sites": [["Rb", "4c", 0.1479, 0.25, 0.0902], ["Rb", "8d", 0.0505, 0.5423, 0.305], ["As", "4c", 0.2265, 0.25, 0.5254], ["Se", "4c", 0.0098, 0.25, 0.4185], ["Se", "4c", 0.1948, 0.25, 0.7568], ["Se", "8d", 0.1537, 0.5793, 0.9664]], "relaxed_in": "r²SCAN+rVV10", "starting_structure": "a calculated one from the Materials Project"}, "ground_state": {"method": "r²SCAN+rVV10", "program": "dft", "energy_above_hull_meV_per_atom": 0, "magnetic_order": "none"}, "notes_on_the_results": {"notes": ["The conductivity isn't settled, since in displacements as large as thermal motion's at 600 K the cubic forces are 32.9% of the harmonic ones, and we trust force constants of the lattice at rest only up to 30%. The fitted force constants give no imaginary phonon.", "Its phonons' widths are on average 12.5% of their frequencies, where we trust this perturbation theory only up to 8%. Without four-phonon scattering, whose calculated rates are unsure once they are so high, the mean width would be 8.2%. The solution itself came to 0.26 W/(m K), as a mean over directions. That and the figures below may be far off, and count as no values. In our tests, crystals that were too anharmonic mostly came out at 0.4 to 0.9 times their measured conductivities, but CuI at 4 times. The force constants were fitted to the forces in 46 randomly displaced supercells, with Born charges found by perturbation theory with r²SCAN.", "By direction, the solution came to 0.25 W/(m K) along a, 0.29 along b and 0.23 along c.", "The heat capacity is 1.21 MJ/(m³ K). In displacements as large as classical thermal motion's, the cubic forces are 33% of the harmonic ones. The strongest bonds set that figure, which says little of a loosely held atom. Over all the modes, most of which carry little heat, the phonons' widths are on average 12.5% of their frequencies, and would be 8.2% without four-phonon scattering. Four-phonon collisions make 23% of the scattering of those that carry the heat.", "Half of the heat is carried by phonons below 20 cm⁻¹, and nine tenths below 58, in a spectrum that reaches 304 and whose widest gap runs from 140 to 212. Half is carried by free paths of over 4.8 nm, in modes that hold 0.47% of the heat capacity. Half is carried by phonons that are faster than 1.3 km/s, and half by those that live longer than 3.1 ps. These medians follow whichever modes still carry the heat, so more scattering can raise them.", "By frequency, in steps of 10 cm⁻¹ from zero, the shares of the heat are 16, 36, 23, 7, 6, 3, 3 and 2%, with 5% above 80. By branch, counted from the lowest at each wavevector, the first 6 carry 26, 25, 21, 2, 1 and 1%, and the other 90 together 24%.", "These are the 8 modes with the largest shares of the heat on this mesh of 175 wavevectors, each with its number of equivalent wavevectors, its frequency, speed and lifetime, and their joint share: branch 1 at q = (1/7, 0, 0), ×2, 7 cm⁻¹, 1.4 km/s, 31 ps, 3.7%; branch 3 at q = (1/7, 0, 0), ×2, 13 cm⁻¹, 2.6 km/s, 8.6 ps, 3.6%; branch 3 at q = (1/7, 1/5, 0), ×4, 22 cm⁻¹, 2.6 km/s, 3.9 ps, 3.5%; branch 3 at q = (1/7, 0, 1/5), ×4, 21 cm⁻¹, 2.3 km/s, 3.8 ps, 3.0%; branch 2 at q = (1/7, 1/5, 0), ×4, 11 cm⁻¹, 1.4 km/s, 12 ps, 3.0%; branch 1 at q = (0, 1/5, 0), ×2, 8 cm⁻¹, 1.4 km/s, 18 ps, 2.8%; branch 1 at q = (0, 0, 1/5), ×2, 9 cm⁻¹, 1.3 km/s, 18 ps, 2.8%; branch 3 at q = (0, 1/5, 0), ×2, 16 cm⁻¹, 2.6 km/s, 4.8 ps, 2.7%. The modes nearest Γ also stand for the longer waves that the mesh misses, so their shares, and those of the lowest frequencies, depend on the mesh. The four-phonon rates are sampled at random, so the lifetime and share of a mode that is scattered mostly that way can be far off.", "It would be 14% higher without four-phonon scattering, the same with one isotope of each element, and the same by relaxation times, which treat every collision as resisting the flow. Tunnelling between modes gives 63% of it, or 0.16 W/(m K), which is left out of the shares of the heat above. Our own correction for the longest sound waves, which phono3py's mesh samples poorly, gives 7% of the conductivity. In grains of 100 nm, whose walls scatter every phonon, it is 0.25 W/(m K), or 96% as much. That includes 0.16 W/(m K) of tunnelling, which was calculated again with the walls' scattering added to the modes' widths. Of the heat in those grains, tunnelling aside, half is carried below 21 cm⁻¹ and nine tenths below 62, and the lowest three branches carry 69%. With tunnelling, the conductivity within such a grain is 0.24 W/(m K) along a, 0.29 along b and 0.23 along c. Tunnelling isn't calculated again for the mean values without four-phonon scattering and with one isotope of each element, but is held at 0.16 W/(m K).", "By the fitted force constants, the lowest optical mode at Γ is 31 cm⁻¹, with 54% of its kinetic energy on Se (35% on Se3 and 16% on Se2) and 46% on Rb (37% on Rb2); and the lowest mode of the waves that double the cell, at q = (0, 1/2, 0), is 20 cm⁻¹, moving the atoms mostly along c, with 51% of its kinetic energy on Se (29% on Se3 and 14% on Se2), 39% on Rb (30% on Rb2) and 10% on As. Under 40 cm⁻¹ the fit can be off by tens of cm⁻¹, and can hide a weak instability. A mode can be low because its atoms are heavy, so these shares needn't show which atom is held most loosely.", "At 600 K its phonons are strongly damped. Heat then also shifts their frequencies, which is left out, and can change the value by a third or more.", "A separate calculation of its harmonic spectrum, by frozen waves, found no imaginary mode at its own wavevectors."]}, "run_times": {"this_property": ["Drawing of randomly displaced supercells: 2 s on 4 vCPUs (Intel Xeon).", "r²SCAN+rVV10 single point, 50 runs: from 24 s (96 atoms, 4 k-points) to 4.9 min (160 atoms, 2×2×2 k-mesh) on 16 vCPUs, summing to 57 min.", "r²SCAN DFPT permittivity and Born charges with their ground state (32 atoms, 3×3×3 k-mesh, further k-points of its own for the field's response): 3.6 min on 16 vCPUs (Intel Xeon).", "phono3py and FourPhonon, phonon Boltzmann transport with three-phonon scattering and randomly sampled four-phonon processes, after a fit of force constants to given forces (32 atoms, 175 three-phonon q-points): 5.4 min on 16 vCPUs (Intel Xeon).", "Together these used 18 vCPU-hours."]}}